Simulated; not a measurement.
{"formula": "Sr2MgRuO6", "space_group": "Fm-3m", "property": "relaxed structure and formation energy", "method": {"name": "r²SCAN", "program": "dft", "known_error": "On oxides and halides in our tests, it missed measured formation enthalpies by 0.07 eV per atom and volumes by 1% on average. Its competing phases and elements may have used any of our builds. Put on one zero, their energies agreed within 0.13 meV per atom in nine of ten, but about one magnetic run in fifty ended in another state."}, "notes": ["A learned potential took the relaxation's first steps, and DFT finished it. No distortion of lower symmetry was looked for, except any that an order of spins or orbitals brings, so the crystal may be unstable against one.", "The hull is built from a list of measured and predicted phases of these elements, in the same method. Most of those were relaxed by a learned potential and then loosely by DFT, which in a few left the potential's cell as it was.", "In our tests the cohesive energies of 22 transition metals missed by 0.4 eV per atom on average, and a compound carries its elements' errors in proportion.", "The states at the Fermi level are averaged over about 0.1 eV.", "The formation energy is relative to fcc Sr (ferromagnetic in r²SCAN, unlike the real metal; the moments lower that metal by about 8 meV per Sr atom), hcp Mg, hcp Ru and O₂ molecules.", "Without a U, r²SCAN can turn an insulating oxide or halide with moments into a metal.", "The calculation leaves out spin–orbit coupling, which is strong on Ru, and can change or remove the moments, and with them the order and any gap.", "r²SCAN can give a metal moments that are too large, or that the real one lacks, and can choose the wrong order."], "caution": "Some of these results are doubtful; see the notes after them.", "values": {"formation_energy_eV_per_atom": -2.378, "energy_above_hull_meV_per_atom": 0, "cohesive_energy_eV_per_atom": 5.24, "band_gap_eV": 0.0, "states_at_fermi_level_per_eV_per_atom": 0.33, "unenhanced_sommerfeld_coefficient_mJ_per_K2_per_mol_of_atoms": 0.77, "density_g_per_cm3": 5.44, "volume_Å3_per_atom": 12.11, "magnetic_order": "ferromagnetic", "kind_of_order_is_decided_in_this_method": true, "net_moment_μB_per_formula_unit": 2.0, "dimensions_of_bonding": 3, "is_polar": false, "nearest_neighbours_Å": {"Ru–O": 1.9, "Mg–O": 2.02, "Sr–O": 2.78}, "neighbours": {"Sr": "12 O at 2.78 Å [SrO₁₂ cuboctahedron]", "Mg": "6 O at 2.02 Å [MgO₆ octahedron]", "Ru": "6 O at 1.90 Å [RuO₆ octahedron]", "O": "1 Ru at 1.90 Å, 1 Mg at 2.02 Å and 4 Sr at 2.78 Å"}, "shortest_distances_of_other_pairs_Å": {"Sr–Mg": 3.4, "Sr–Ru": 3.4, "Sr–Sr": 3.93, "Mg–Ru": 3.93}, "lowest_mixture_of_other_formulas": [{"formula": "Sr3MgRu2O9", "space_group": "P2_1/c", "share_of_atoms": 0.75, "formation_energy_eV_per_atom": -2.343, "structure_is_by_analogy": true}, {"formula": "SrO2", "space_group": "C2/c", "share_of_atoms": 0.15, "formation_energy_eV_per_atom": -2.097, "structure_is_from": "OQMD"}, {"formula": "MgO", "space_group": "Fm-3m", "share_of_atoms": 0.1, "formation_energy_eV_per_atom": -2.973, "structure_is_from": "the Materials Project"}], "energy_above_that_mixture_meV_per_atom": -9}, "structure": {"cell": {"a": 7.853}, "sites": [["Sr", "8c", 0.25, 0.25, 0.25], ["Mg", "4a", 0, 0, 0], ["Ru", "4b", 0.5, 0.5, 0.5], ["O", "24e", 0.2576, 0, 0]], "relaxed_in": "r²SCAN", "before_relaxation": {"source": "a calculated one from the Open Quantum Materials Database", "space_group": "Fm-3m", "cell": {"a": 7.861}, "sites": [["Sr", "8c", 0.25, 0.25, 0.25], ["Mg", "4a", 0, 0, 0], ["Ru", "4b", 0.5, 0.5, 0.5], ["O", "24e", 0.2553, 0, 0]]}}, "notes_on_the_results": {"notes": ["Through its 12 O, Sr shares faces with 6 Sr, 4 Mg and 4 Ru, and corners with 12 Sr. Through its 6 O, Mg shares faces with 8 Sr, and corners with 6 Ru. Through its 6 O, Ru shares faces with 8 Sr, and corners with 6 Mg.", "The SrO₂ in the mixture lies 9 meV per atom below a measured form, which is in space group I4/mmm (COD 1010114).", "Another structure of this formula, one from Alexandria in space group P2_1/c, lies 2 meV per atom below the crystal, which counts as a tie, and has nearly the same volume.", "The Ru ions lie on a symmetry axis and, by a rough count from the net moment, may have their d level partly filled. Uniform strains that split it led to no clearly lower state, but no run started from a Jahn–Teller distortion that alternates from ion to ion. So r²SCAN could have missed a gap that needs such a distortion, or an order of the orbitals or charges."]}, "run_times": {"relaxation_and_ground_state": ["The learned potential PET-MAD, first guess at the structure, which DFT may not use (10 atoms): 13 s on 4 vCPUs (Intel Xeon).", "r²SCAN single point, 12 runs: from 6 s (10 atoms, 6×6×6 k-mesh, light settings) to 16 s (10 atoms, 1,024 k-points, spin-polarised) on 4 vCPUs (AMD EPYC), summing to 2.3 min.", "r²SCAN single point, 3 runs (spin-polarised): from 12 s (20 atoms, 392 k-points) to 29 s (40 atoms, 256 k-points) on 16 vCPUs, summing to 56 s.", "r²SCAN relaxation, 2 runs (spin-polarised): 10 s (10 atoms, 7×7×7 k-mesh, 5 steps) and 23 s (40 atoms, 100 k-points, 4 steps) on 16 vCPUs.", "r²SCAN single point with band energies (10 atoms, 1,024 k-points, bands at 72 k-points, spin-polarised): 8 s on 16 vCPUs (AMD EPYC).", "r²SCAN single point with band energies (10 atoms, 1,024 k-points, bands at 5 k-points, spin-polarised): 17 s on 4 vCPUs (AMD EPYC).", "Together these used 37 vCPU-minutes."]}}